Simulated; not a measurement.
{"formula": "Ca3Cr2(SeO3)6", "space_group": "R-3c", "property": "refractive index and optical absorption", "method": {"name": "r²SCAN+U by independent particles, moved to HSE06's gap, without excitons, local fields, phonons or spin–orbit coupling", "program": "dft", "known_error": "We have no test on magnets, and in our tests on 54 other crystals with direct gaps over 1.2 eV, it missed the refractive index measured below the gap by 3% on average."}, "notes": ["In a magnet one shift for all transitions is crude, and those within an ion's own shell, which colour many such crystals, are missing.", "The onsets share the error of HSE06's gap. In our tests on 44 magnetic insulators of 3d metals, HSE06 missed the measured gap, mostly an edge of absorption, by 0.7 eV on average, and was usually too wide.", "Coordinates of k are in the reciprocal axes of the conventional cell.", "The remaining notes are on the crystal's structure and ground state.", "In our tests on oxides, the gap in r²SCAN with a U missed measured ones by 0.5 eV on average, and was about as often too wide as too narrow.", "r²SCAN+U can choose the wrong magnetic order, or give one to a crystal that really has none."], "caution": "The crystal's structure or ground state is in some doubt; see the notes after the results.", "structure": {"cell": {"a": 8.497, "c": 38.855}, "sites": [["Ca", "18e", 0.4102, 0, 0.25], ["Cr", "6a", 0, 0, 0.25], ["Cr", "6b", 0, 0, 0], ["Se", "36f", 0.0095, 0.2949, 0.8035], ["O", "36f", 0.0597, 0.207, 0.0312], ["O", "36f", 0.06, 0.2286, 0.3908], ["O", "36f", 0.0949, 0.2186, 0.2195]], "relaxed_in": "r²SCAN+U (U = 1 eV on Cr)", "starting_structure": "a guess, made by putting other elements into another crystal's structure, and relaxing or resizing it with learned potentials"}, "values": {"refractive_index_at_long_wavelengths": 1.87, "electronic_permittivity": 3.52, "refractive_index_at_589_nm": 1.91, "refractive_index_at_589_nm_by_polarisation": {"across c": 1.95, "along c": 1.83}, "birefringence_at_long_wavelengths": 0.116, "birefringence_at_589_nm": 0.124, "abbe_number": 36, "onset_of_direct_absorption_at_1_per_μm_eV": 4.57, "onset_above_band_gap_eV": 0.07, "onset_of_direct_absorption_at_10_per_μm_eV": 5.78, "direct_absorption_at_589_nm_per_μm": 0, "efficiency_of_an_ideal_solar_cell_0.5_μm_thick_by_direct_absorption_percent": 0.0}, "ground_state": {"method": "r²SCAN+U", "program": "dft", "energy_above_hull_meV_per_atom": 0, "magnetic_order": "ferromagnetic", "kind_of_order_is_decided_in_this_method": false}, "notes_on_the_results": {"notes": ["Every transition is moved up by 1.32 eV, which makes the least direct gap 4.50 eV, as in HSE06. That is also its band gap.", "The transition across r²SCAN+U's least direct gap, at the zone-boundary point k = (0, 0.5, 1), is weak: its Kane energy 2|p|²/m is 0.03 eV, as a mean over polarisations (0.00 across c and 0.10 along c). The first transition at that point whose mean Kane energy is 1 eV or more lies 1.56 eV higher.", "Some polarisation reaches 1 per μm at 4.53 eV, and at 4.67 eV all of them do, a spread of 0.14 eV. By axis, it is first reached at 4.67 eV across c and 4.53 eV along c. In between, the strongest absorption falls back to 1.9 per μm, at 4.66 eV.", "Up to 12 eV, the mean ε₂, smoothed by 0.1 eV, has peaks of 0.38 at 5.2 eV and 4.6 at 8.0 eV.", "The remaining notes are on the crystal's structure and ground state.", "The magnetic order is undecided, since the lowest states are too close to rank with confidence.", "The gap depends on the order: in r²SCAN+U and on the same k-points, another state, with opposed spins and no net moment, has a gap that is 0.09 eV wider."]}, "run_times": {"this_property": ["HSE06 single point with band energies (58 atoms, 4 k-points, bands at 2 k-points, spin-polarised): 67 s on 32 vCPUs (Intel Xeon).", "r²SCAN+U single point with independent-particle optics (58 atoms, 64 k-points, 491 bands, k·p interpolation between the k-points, spin-polarised): 3.6 min on 16 vCPUs (Intel Xeon).", "r²SCAN+U single point with independent-particle optics (58 atoms, 64 k-points, 1 k-point for the optics, 140 empty bands, spin-polarised): 2.3 min on 16 vCPUs (Intel Xeon).", "Together these used 2.2 vCPU-hours."]}}